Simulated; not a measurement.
{"formula": "Al2SiO5", "space_group": "P-1", "property": "large polarons", "method": {"name": "r²SCAN, by Fröhlich's model and Feynman's solution of it, from the band masses, the Born charges and the vibrations at Γ", "program": "dft", "known_error": "In our tests on six simple semiconductors and halides, the electrons' coupling lay within 20% of the value that follows from measurements in five (listed by Devreese, arXiv:cond-mat/0004497) and was half of it in CuCl (whose measured phonon we took from memory), and holes, edges of d or f bands and compounds of Pb, Bi or Po weren't tested."}, "notes": ["Masses are in electron masses, at the polar phonons' energy from each band edge, and α is the Fröhlich coupling. The model leaves out short-range forces, which can trap a carrier whatever its α.", "Here k is in the reciprocal vectors of the cell that is given.", "The remaining notes are on the crystal's structure and ground state.", "The gap in r²SCAN is typically 20 to 30% too narrow, by our tests."], "caution": "Some of these results are doubtful; see the notes after them.", "values": {"electron_frohlich_coupling": 1.64, "electron_polaron_binding_meV": 174, "electron_polaron_mass_m_e": 0.59, "hole_frohlich_coupling": 4.21, "hole_polaron_binding_meV": 464, "hole_polaron_mass_m_e": 9.7, "mean_longitudinal_polar_phonon_meV": 104}, "structure": {"cell": {"a": 5.572, "b": 7.126, "c": 7.851, "alpha": 74, "beta": 89.97, "gamma": 78.88}, "sites": [["Al", "2i", 0.042, 0.3246, 0.296], ["Al", "2i", 0.1405, 0.9004, 0.3864], ["Al", "2i", 0.3357, 0.1115, 0.083], ["Al", "2i", 0.4504, 0.7028, 0.6988], ["Si", "2i", 0.2065, 0.7037, 0.065], ["Si", "2i", 0.3106, 0.2912, 0.6684], ["O", "2i", 0.0344, 0.2911, 0.0533], ["O", "2i", 0.0711, 0.2823, 0.5547], ["O", "2i", 0.1392, 0.8785, 0.6307], ["O", "2i", 0.1669, 0.8914, 0.1524], ["O", "2i", 0.2558, 0.4983, 0.2309], ["O", "2i", 0.2555, 0.501, 0.7249], ["O", "2i", 0.3192, 0.1224, 0.3151], ["O", "2i", 0.3711, 0.1094, 0.8532], ["O", "2i", 0.4353, 0.7167, 0.9354], ["O", "2i", 0.4549, 0.7249, 0.4546]], "relaxed_in": "r²SCAN", "starting_structure": "a measured one from the Crystallography Open Database"}, "ground_state": {"method": "r²SCAN", "program": "dft", "energy_above_hull_meV_per_atom": 0, "magnetic_order": "none"}, "notes_on_the_results": {"notes": ["ε∞ is 2.92 and ε₀ is 8.07, and 1/ε∞ − 1/ε₀, as a mean over directions, is 0.218. The longitudinal polar modes that screen most lie between 69 and 134 meV.", "Electrons, at Γ: the conductivity mass is 0.43, and α uses ⟨√m⟩² = 0.42. Summed over the polar modes, α is 1.64, and with a mean phonon of 104 meV the length √(ħ/2mω) is 9.3 Å. The polaron is bound by 174 meV, and its mass is 0.59.", "Holes, at a point near k = (−0.19, 0.26, 0.22): the conductivity mass is 3.2, and α uses ⟨√m⟩² = 2.8. Summed over the polar modes, α is 4.21, and with a mean phonon of 104 meV the length √(ħ/2mω) is 3.6 Å. The polaron is bound by 464 meV, and its mass is 9.7. So heavy a carrier, with so short a length, may really be a small polaron, which this model doesn't describe.", "Each band within 0.12 eV of an edge is calculated out to 0.4 Å⁻¹ from it, and interpolated smoothly between the calculated directions. The conductivity mass is from the carriers' mean squared speed in those bands, by Boltzmann's weights. Their kT is set to two fifths of the phonons' energy, so that a parabolic band's current would be carried at that energy.", "For the coupling and the range of masses, a band is taken as a parabola in each direction, which understates α and the polaron's mass where it flattens further out. Where it doesn't reach the phonons' energy, the parabola is fitted where it comes nearest to that, and is rough. In the coupling, a split-off band counts by its Boltzmann factor at 300 K, or is left out if it's over 0.04 eV away and flat in some direction. A polaron's mass is the conductivity mass times the factor that Feynman's whole solution gives for the ellipsoid that best fits its band."]}, "run_times": {"this_property": ["r²SCAN DFPT Γ-point phonons, permittivity and Born charges with their ground state (32 atoms, 36 k-points): 2.6 min on one H100 GPU.", "r²SCAN single point with band energies, 2 runs (32 atoms, 36 k-points): 18 s (bands at 189 k-points) and 63 s (bands at 392 k-points) on 16 vCPUs (AMD EPYC).", "Together these used 22 vCPU-minutes and 2.6 min of an H100."]}}